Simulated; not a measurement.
{"formula": "CuPdTeO6", "space_group": "C2/c", "property": "altermagnetism and spin splitting", "method": {"name": "r²SCAN+U (U = 3 eV on Cu)", "program": "dft", "known_error": "Its classing of a given order agreed with a second analysis for all 137 antiferromagnets in our tests, so it is as sure as the calculated order and structure."}, "notes": ["In the calculated order, spins are opposed in all of the Cu–Cu pairs at 4.48 Å and in none at 5.02 Å. The real crystal's pattern can be another.", "The values leave out spin–orbit coupling.", "The remaining notes are on the crystal's structure and ground state.", "In our tests on ten oxides and oxychlorides of divalent Cu, the gap in r²SCAN with a U missed measured ones by 0.4 eV on average, and was from 1.0 too narrow to 0.4 too wide.", "r²SCAN+U can choose the wrong magnetic order, or give one to a crystal that really has none.", "Where Cu is beyond divalent, the gap and the moments can be false: r²SCAN with a U gave both to LaCuO₃, whose films are paramagnetic metals (Wang et al., arXiv:2504.07369, 2025).", "With a U, an order of the d orbitals can distort a crystal far more than it really does."], "values": {"is_altermagnet": false, "largest_spin_moment_within_a_sphere_μB": 0.76, "best_other_order_less_best_altermagnet_meV_per_magnetic_atom": -0.5}, "structure": {"cell": {"a": 5.016, "b": 8.946, "c": 8.957, "beta": 94.58}, "sites": [["Cu", "4a", 0, 0, 0], ["Pd", "4e", 0, 0.3392, 0.25], ["Te", "4e", 0, 0.6725, 0.25], ["O", "8f", 0.1631, 0.491, 0.8706], ["O", "8f", 0.1826, 0.1731, 0.8698], ["O", "8f", 0.1939, 0.1793, 0.3663]], "relaxed_in": "r²SCAN+U (U = 3 eV on Cu)", "starting_structure": "a calculated one from the Alexandria database"}, "ground_state": {"method": "r²SCAN+U", "program": "dft", "energy_above_hull_meV_per_atom": 15, "magnetic_order": "antiferromagnetic"}, "notes_on_the_results": {"notes": ["It isn't an altermagnet, since a translation takes one spin's atoms to the other's, which makes the two spins' bands the same at every k-point. Of the orders that were searched, the best altermagnet lies 0.5 meV per Cu higher. That compares the best order of each sort on the structure and k-points of the search's rougher runs, and so leaves out what each gains by relaxing.", "The remaining notes are on the crystal's structure and ground state.", "The crystal's relaxation began in space group P-31c with 18 atoms in the primitive cell, and didn't keep that symmetry."]}}